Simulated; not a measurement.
{"formula": "Ba3In4Sn4", "space_group": "Immm", "property": "electric field gradients and quadrupole couplings", "method": {"name": "r²SCAN", "program": "dft", "known_error": "In our tests on 74 crystals, 83 quadrupole couplings of various elements lay typically 10% from the measured ones, and within 25% four times in five, though small ones can be far off."}, "notes": ["The gradients are for atoms at rest. Vzz is the tensor's principal value of largest size. A coupling is the size of eQVzz/h, for the isotope's tabulated quadrupole moment Q (Stone, IAEA, INDC(NDS)-0833, 2021). A site's number counts its element's sites in the structure's order.", "Spin–orbit coupling is left out, which can move the gradients at and beside In and Sn. In our tests it moved some heavy elements' by next to nothing, and Bi's in Bi₂Se₃ by over half.", "At Ba1, Ba2, Sn1 and Sn2, a coarser mesh of k-points may change the gradient by up to a quarter, or by 0.04 × 10²¹ V/m² where it is small."], "caution": "Some of these results are doubtful; see the notes after them.", "values": {"sites": {"Ba1": {"Vzz_1e21_V_per_m2": -3.66, "asymmetry": 0.83, "isotope": "137Ba", "quadrupole_coupling_size_MHz": 20.9, "highest_NQR_line_MHz": 11.6}, "Ba2": {"Vzz_1e21_V_per_m2": 2.48, "asymmetry": 0.73, "isotope": "137Ba", "quadrupole_coupling_size_MHz": 14.2, "highest_NQR_line_MHz": 7.68}, "In": {"Vzz_1e21_V_per_m2": -4.27, "asymmetry": 0.25, "Vzz_axis": "at 33° to its shortest bond (to Sn)", "isotope": "115In", "quadrupole_coupling_size_MHz": 79.6, "highest_NQR_line_MHz": 13.2}, "Sn1": {"Vzz_1e21_V_per_m2": -22.0, "asymmetry": 0.13}, "Sn2": {"Vzz_1e21_V_per_m2": -13.0, "asymmetry": 0.68}}}, "structure": {"cell": {"a": 5.396, "b": 7.96, "c": 16.853}, "sites": [["Ba", "2a", 0, 0, 0], ["Ba", "4j", 0.5, 0, 0.3742], ["In", "8l", 0, 0.3039, 0.3299], ["Sn", "4h", 0, 0.184, 0.5], ["Sn", "4i", 0, 0, 0.213]], "relaxed_in": "r²SCAN", "starting_structure": "a calculated one from the Alexandria database"}, "ground_state": {"method": "r²SCAN", "program": "dft", "energy_above_hull_meV_per_atom": 70, "magnetic_order": "none"}, "notes_on_the_results": {"notes": ["By Löwdin's projections, In's p orbital along the axis of Vzz holds 0.65 electrons, and the two across it 0.60 each on average. These counts move charge from anions to cations, so they compare only between sites with like neighbours, and to about 0.03 electron. In our tests an imbalance of under 0.2 electron followed the gradient poorly.", "Where the asymmetry is near 1, Vzz's sign and axis say little."]}, "run_times": {"this_property": ["r²SCAN single point with electric field gradients (11 atoms, 540 k-points): 15 s on 16 vCPUs (AMD EPYC).", "r²SCAN single point with electric field gradients (11 atoms, 243 k-points): 34 s on 4 vCPUs (AMD EPYC).", "r²SCAN single point (11 atoms, 243 k-points): 50 s on 4 vCPUs (AMD EPYC).", "Together these used 9.6 vCPU-minutes."]}}